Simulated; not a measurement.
{"formula": "Y3NiSn5", "space_group": "P-62m", "property": "relaxed structure and formation energy", "method": {"name": "r²SCAN", "program": "dft", "known_error": "On alloys and other crystals with few anions or none in our tests, it missed measured formation enthalpies by 0.05 eV per atom and volumes by 1.5% on average. Its competing phases and elements may have used any of our builds. Put on one zero, their energies agreed within 0.13 meV per atom in nine of ten, but about one magnetic run in fifty ended in another state."}, "notes": ["A learned potential took the relaxation's first steps, and DFT finished it. No distortion of lower symmetry was looked for, except any that an order of spins or orbitals brings, so the crystal may be unstable against one.", "The values with spin–orbit coupling rest on a further run, with no atom moved. All the others leave it out.", "The hull is built from a list of measured and predicted phases of these elements, in the same method. Most of those were relaxed by a learned potential and then loosely by DFT, which in a few left the potential's cell as it was.", "In our tests the cohesive energies of 22 transition metals missed by 0.4 eV per atom on average, and a compound carries its elements' errors in proportion.", "The states at the Fermi level are averaged over about 0.1 eV.", "A label such as Sn1 counts that element's sites, in the structure's order.", "The formation energy is relative to hcp Y (ferromagnetic in r²SCAN, unlike the real metal; the moments lower that metal by about 40 meV per Y atom), ferromagnetic fcc Ni and grey Sn.", "Our list of phases has no other structure of this formula, so none was compared.", "r²SCAN puts grey tin, the reference for Sn, about 0.1 eV per atom too far below white tin, the metal (against the real difference in Mehl et al., arXiv:2010.07168). So a metal's formation energy can be about 0.1 eV too high for each Sn atom, as our fit to measured intermetallics also finds, with a wide scatter. That changes its energy above the hull only where elemental Sn is a competing phase."], "values": {"formation_energy_eV_per_atom": -0.562, "energy_above_hull_meV_per_atom": 107, "cohesive_energy_eV_per_atom": 4.26, "band_gap_eV": 0.0, "states_at_fermi_level_per_eV_per_atom": 0.63, "unenhanced_sommerfeld_coefficient_mJ_per_K2_per_mol_of_atoms": 1.49, "density_g_per_cm3": 6.94, "volume_Å3_per_atom": 24.42, "magnetic_order": "none", "formation_energy_with_spin_orbit_eV_per_atom": -0.562, "band_gap_with_spin_orbit_eV": 0.0, "states_at_fermi_level_with_spin_orbit_per_eV_per_atom": 0.63, "dimensions_of_bonding": 3, "is_polar": false, "nearest_neighbours_Å": {"Ni–Sn": 2.77, "Y–Ni": 2.91, "Sn–Sn": 3.05}, "neighbours": {"Y": "1 Ni at 2.91 Å and 10 Sn (4 at 3.23, 4 at 3.30 and 2 at 3.71 Å)", "Ni": "6 Sn at 2.77 Å and 3 Y at 2.91 Å", "Sn1": "3 Sn at 3.05 Å and 6 Y at 3.23 Å", "Sn2": "2 Ni at 2.77 Å (99° apart), 4 Sn (2 at 3.05 and 2 at 3.12 Å) and 6 Y (4 at 3.30 and 2 at 3.71 Å)"}, "lowest_mixture_of_other_formulas": [{"formula": "YNiSn2", "space_group": "Pnma", "share_of_atoms": 0.444, "formation_energy_eV_per_atom": -0.6, "structure_is_from": "the Materials Project"}, {"formula": "YSn2", "space_group": "Cmcm", "share_of_atoms": 0.333, "formation_energy_eV_per_atom": -0.639, "structure_is_from": "the Materials Project"}, {"formula": "YSn", "space_group": "Cmcm", "share_of_atoms": 0.222, "formation_energy_eV_per_atom": -0.853, "structure_is_by_analogy": true}], "energy_above_that_mixture_meV_per_atom": 107}, "structure": {"cell": {"a": 7.752, "c": 4.223}, "sites": [["Y", "3f", 0.3748, 0, 0], ["Ni", "1a", 0, 0, 0], ["Sn", "2d", "1/3", "2/3", 0.5], ["Sn", "3g", 0.7679, 0, 0.5]], "relaxed_in": "r²SCAN", "before_relaxation": {"source": "a calculated one from the Alexandria database", "space_group": "P-62m", "cell": {"a": 7.814, "c": 4.235}, "sites": [["Y", "3f", 0.376, 0, 0], ["Ni", "1a", 0, 0, 0], ["Sn", "2d", "1/3", "2/3", 0.5], ["Sn", "3g", 0.7666, 0, 0.5]]}}, "notes_on_the_results": {"notes": ["No lower state came from starting with parallel spins."]}, "run_times": {"relaxation_and_ground_state": ["The learned potential PET-OMat, first guess at the structure, which DFT may not use (9 atoms): 9 s on 4 vCPUs (Intel Xeon).", "r²SCAN single point, 5 runs (9 atoms): from 10 s (225 k-points, light settings) to 38 s (225 k-points, spin-polarised, light settings) on 4 vCPUs, summing to 2.0 min.", "r²SCAN relaxation (9 atoms, 225 k-points, 5 steps): 52 s on 4 vCPUs (Intel Xeon).", "r²SCAN relaxation (9 atoms, 588 k-points, 5 steps): 16 s on 16 vCPUs (AMD EPYC).", "r²SCAN single point with band energies (9 atoms, 225 k-points, bands at 120 k-points): 13 s on 16 vCPUs (AMD EPYC).", "r²SCAN single point with density of states (9 atoms, 112 k-points, 896-point k-mesh for the density of states): 38 s on 4 vCPUs (Intel Xeon).", "r²SCAN+SOC single point with density of states (9 atoms, 112 k-points, 896-point k-mesh for the density of states): 17 s on 16 vCPUs (AMD EPYC).", "Together these used 27 vCPU-minutes."]}}